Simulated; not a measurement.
{"material": "amorphous Si₀.₆Zr₀.₄O₂ on Si", "family": "amorphous insulators on silicon, germanium and other cubic channels", "design": {"channel": "Si", "host": "Si", "guest": "Zr", "share": 0.4, "nitrogen": 0}, "what": "one cell of amorphous Si₀.₆Zr₀.₄O₂", "formula": "Zr14O70Si21", "method": "Quenched from the melt with the learned potential PET-MAD, which also gave the vibrations, and relaxed with its cell in r²SCAN (our DFT code). The gap with vibrations is from one snapshot, so its difference from the gap at rest is noisy. A gap is at Γ. It passes over one filled level for every 20 anions, and up to as many empty ones that are spread over fewer than ten atoms. The optical permittivity is from r²SCAN in VASP.", "check_against_measurements": {"summary": "This method failed its check, against internal photoemission from one group on 12 channels and photoemission from seven groups on silicon. Between channels, a change in the insulator's conduction edge over the channel's valence edge was 0.68 eV off (root mean square), where 0.5 was allowed and predicting no change gives 0.70. A change of insulator was 0.69 eV off for electrons, against 0.64, and 0.87 for holes, against 0.92. Without silica, both were about twice as far off as predicting no change. Against internal photoemission, the conduction edges of insulators other than silica lay 0.5 eV too low on silicon, on average, and 0.5 eV too high on germanium. Barriers for holes were 0.7 eV too high on average, and Al₂O₃'s and HfO₂'s on silicon 0.9 to 2.3 eV too high. Nine of the alloy channels weren't compared, SiGe among them. The channel's gap, which the barrier for electrons subtracts, is unchecked, as are the density, the permittivity and the bonds.", "properties": {}}, "caveats": ["By our own rule, a cell is partly crystallised if its cations' strongest Bragg peak is over half a perfect crystal's. Glassy ones have 0.15 to 0.4 of it, and some lie between.", "The hybrid's gaps of these glasses can miss those of real films by about 2 eV either way. Silica's is 9.9 eV against a measured 8.9 (Afanas'ev and Stesmans, 2000)."], "quench_ps": 13.8, "partly_crystallised": false, "density_g_cm3": 3.296, "optical_permittivity_zz": 2.926, "gap_ev": {"r2scan": 4.922, "hse06": 6.095, "dielectric_dependent_pbe0": 7.801, "dielectric_dependent_pbe0_with_vibrations": 7.737}, "cations": {"Si": {"anions_around": 4.095, "median_bond_angstrom": 1.624}, "Zr": {"anions_around": 5.786, "median_bond_angstrom": 2.098}}, "largest_force_left_ev_angstrom": 0.05, "structure_from_learned_potential": {"lattice_angstrom": [[11.468, 0.0, 0.0], [0.0, 11.468, 0.0], [0.0, 0.0, 11.468]], "sites_fractional": [["Si", 0.0137, 0.9083, 0.9288], ["O", 0.8202, 0.5758, 0.674], ["O", 0.591, 0.1738, 0.9692], ["Si", 0.5387, 0.0427, 0.7179], ["O", 0.757, 0.7968, 0.8052], ["O", 0.6627, 0.1892, 0.2611], ["O", 0.7788, 0.6931, 0.0163], ["O", 0.2929, 0.1519, 0.2642], ["O", 0.0184, 0.1041, 0.5805], ["O", 0.107, 0.1941, 0.1316], ["O", 0.832, 0.1725, 0.0993], ["O", 0.2705, 0.6799, 0.9815], ["O", 0.8778, 0.5762, 0.2249], ["O", 0.0575, 0.8794, 0.2038], ["Zr", 0.782, 0.8706, 0.1174], ["Si", 0.1829, 0.6262, 0.6331], ["Zr", 0.8863, 0.5459, 0.0542], ["O", 0.8077, 0.6245, 0.4487], ["Si", 0.5132, 0.8811, 0.3752], ["Zr", 0.8129, 0.9234, 0.4173], ["O", 0.1739, 0.425, 0.8696], ["Si", 0.9644, 0.1414, 0.4569], ["Si", 0.2371, 0.3043, 0.8307], ["O", 0.6591, 0.5971, 0.2734], ["O", 0.6386, 0.8577, 0.9972], ["O", 0.4054, 0.3708, 0.5878], ["O", 0.9895, 0.2228, 0.9426], ["Zr", 0.4877, 0.2092, 0.2509], ["O", 0.3201, 0.65, 0.5735], ["O", 0.1203, 0.4203, 0.2676], ["O", 0.2122, 0.9756, 0.614], ["O", 0.4543, 0.5287, 0.7504], ["Si", 0.6857, 0.7482, 0.9178], ["Si", 0.9361, 0.5257, 0.7333], ["O", 0.0446, 0.0901, 0.3413], ["Zr", 0.4513, 0.5284, 0.5535], ["O", 0.2757, 0.4627, 0.1153], ["O", 0.471, 0.3584, 0.1643], ["O", 0.5754, 0.6718, 0.8886], ["Zr", 0.5302, 0.0179, 0.005], ["Si", 0.7318, 0.6092, 0.5694], ["O", 0.6007, 0.3691, 0.841], ["Si", 0.1014, 0.1556, 0.9976], ["Si", 0.4709, 0.4207, 0.8401], ["Zr", 0.0947, 0.3419, 0.5784], ["Zr", 0.1855, 0.7868, 0.1147], ["O", 0.2267, 0.953, 0.3329], ["Si", 0.7506, 0.1077, 0.1922], ["O", 0.801, 0.782, 0.2805], ["O", 0.519, 0.7747, 0.2802], ["Zr", 0.4014, 0.6713, 0.8564], ["Zr", 0.1263, 0.5911, 0.8928], ["Si", 0.729, 0.8441, 0.6739], ["Si", 0.4152, 0.4715, 0.1039], ["O", 0.4482, 0.9916, 0.3145], ["O", 0.7833, 0.2388, 0.8742], ["O", 0.4645, 0.5934, 0.1549], ["O", 0.0939, 0.0143, 0.9803], ["O", 0.6257, 0.5213, 0.5578], ["O", 0.3049, 0.9098, 0.1338], ["O", 0.6683, 0.0121, 0.1243], ["O", 0.4622, 0.2265, 0.4153], ["O", 0.2453, 0.6233, 0.7673], ["O", 0.0707, 0.7816, 0.9691], ["O", 0.4374, 0.0654, 0.6236], ["O", 0.9656, 0.3983, 0.6843], ["O", 0.0668, 0.5448, 0.0705], ["O", 0.4834, 0.0038, 0.8421], ["Zr", 0.3614, 0.2128, 0.551], ["O", 0.3939, 0.8073, 0.7573], ["O", 0.8344, 0.0933, 0.4471], ["O", 0.6435, 0.9214, 0.4088], ["O", 0.4275, 0.0835, 0.1269], ["O", 0.6116, 0.1639, 0.7381], ["O", 0.8318, 0.001, 0.2457], ["O", 0.2122, 0.1998, 0.9219], ["O", 0.9939, 0.2786, 0.4328], ["O", 0.205, 0.2672, 0.6965], ["O", 0.0492, 0.6129, 0.7178], ["O", 0.4422, 0.8388, 0.4861], ["O", 0.4406, 0.4862, 0.9637], ["O", 0.6752, 0.7357, 0.6001], ["O", 0.1563, 0.5015, 0.565], ["Si", 0.6449, 0.2355, 0.8542], ["Si", 0.7877, 0.641, 0.3096], ["O", 0.1473, 0.7643, 0.6002], ["O", 0.0073, 0.897, 0.4318], ["O", 0.8435, 0.8853, 0.598], ["O", 0.0089, 0.9146, 0.7894], ["Si", 0.8617, 0.2554, 0.9895], ["O", 0.889, 0.9173, 0.9965], ["Si", 0.5216, 0.6323, 0.2783], ["Si", 0.0858, 0.9484, 0.3233], ["Zr", 0.1417, 0.2477, 0.2938], ["Si", 0.3277, 0.0114, 0.2357], ["O", 0.3791, 0.3151, 0.8281], ["O", 0.4572, 0.567, 0.3826], ["O", 0.2152, 0.2563, 0.4619], ["O", 0.1913, 0.6506, 0.2235], ["Si", 0.163, 0.5195, 0.1789], ["O", 0.9364, 0.5423, 0.8768], ["O", 0.8424, 0.3857, 0.0402], ["Zr", 0.0492, 0.9287, 0.6209], ["Zr", 0.3212, 0.8406, 0.6053], ["O", 0.6332, 0.9458, 0.6773]]}, "structure_after_r2scan": {"lattice_angstrom": [[11.653, 0.185, 0.052], [0.185, 11.265, 0.106], [0.052, 0.106, 11.468]], "sites_fractional": [["Si", 0.0098, 0.9107, 0.9301], ["O", 0.8245, 0.5737, 0.6754], ["O", 0.5907, 0.1727, 0.9677], ["Si", 0.5358, 0.0385, 0.7194], ["O", 0.7556, 0.7921, 0.8046], ["O", 0.6624, 0.1889, 0.2637], ["O", 0.7767, 0.6879, 0.0161], ["O", 0.2911, 0.1523, 0.2635], ["O", 0.013, 0.1112, 0.5796], ["O", 0.1053, 0.1984, 0.1293], ["O", 0.8258, 0.1719, 0.0943], ["O", 0.2701, 0.6855, 0.9795], ["O", 0.8786, 0.5635, 0.2249], ["O", 0.0624, 0.8857, 0.2064], ["Zr", 0.7819, 0.8667, 0.1181], ["Si", 0.1846, 0.6295, 0.632], ["Zr", 0.8885, 0.5413, 0.0534], ["O", 0.807, 0.6087, 0.448], ["Si", 0.5198, 0.8791, 0.3785], ["Zr", 0.8152, 0.9242, 0.4168], ["O", 0.1753, 0.4277, 0.8697], ["Si", 0.9615, 0.1488, 0.4546], ["Si", 0.2375, 0.3047, 0.8299], ["O", 0.6625, 0.5923, 0.2705], ["O", 0.6422, 0.8582, 0.9993], ["O", 0.4067, 0.3709, 0.5876], ["O", 0.9853, 0.2195, 0.9393], ["Zr", 0.489, 0.2036, 0.2549], ["O", 0.32, 0.6518, 0.5718], ["O", 0.1226, 0.4246, 0.2707], ["O", 0.2085, 0.9833, 0.6108], ["O", 0.4504, 0.5306, 0.7514], ["Si", 0.6833, 0.7462, 0.918], ["Si", 0.9419, 0.529, 0.7355], ["O", 0.0447, 0.0944, 0.3417], ["Zr", 0.4561, 0.529, 0.5557], ["O", 0.2783, 0.4663, 0.1177], ["O", 0.4715, 0.3561, 0.1666], ["O", 0.5705, 0.6786, 0.8897], ["Zr", 0.532, 0.0169, 0.0078], ["Si", 0.7343, 0.6021, 0.5711], ["O", 0.597, 0.3682, 0.837], ["Si", 0.0988, 0.1557, 0.997], ["Si", 0.4673, 0.4192, 0.8419], ["Zr", 0.0948, 0.3449, 0.5752], ["Zr", 0.1859, 0.7937, 0.1112], ["O", 0.2274, 0.9519, 0.3399], ["Si", 0.7492, 0.1073, 0.1911], ["O", 0.8041, 0.7751, 0.282], ["O", 0.525, 0.7757, 0.28], ["Zr", 0.3985, 0.6756, 0.8545], ["Zr", 0.1254, 0.5975, 0.892], ["Si", 0.7306, 0.8413, 0.6721], ["Si", 0.4156, 0.4731, 0.106], ["O", 0.4459, 0.9909, 0.3217], ["O", 0.7801, 0.2298, 0.8665], ["O", 0.4662, 0.5941, 0.1565], ["O", 0.0922, 0.0108, 0.9848], ["O", 0.6284, 0.517, 0.5681], ["O", 0.3052, 0.9108, 0.1385], ["O", 0.6677, 0.0112, 0.1281], ["O", 0.4565, 0.2217, 0.4173], ["O", 0.2431, 0.6296, 0.7669], ["O", 0.0666, 0.7804, 0.9705], ["O", 0.4328, 0.0596, 0.6277], ["O", 0.9745, 0.3982, 0.6908], ["O", 0.0677, 0.5422, 0.0698], ["O", 0.4863, 0.9981, 0.8459], ["Zr", 0.3569, 0.2123, 0.5542], ["O", 0.3863, 0.8131, 0.7521], ["O", 0.8363, 0.0973, 0.442], ["O", 0.6476, 0.9223, 0.406], ["O", 0.4306, 0.0811, 0.1312], ["O", 0.604, 0.1619, 0.7361], ["O", 0.8329, 0.9979, 0.2434], ["O", 0.2075, 0.1963, 0.9183], ["O", 0.9921, 0.2873, 0.4311], ["O", 0.2092, 0.2707, 0.6948], ["O", 0.0502, 0.6184, 0.7171], ["O", 0.4545, 0.8322, 0.4916], ["O", 0.44, 0.4862, 0.9651], ["O", 0.6812, 0.7345, 0.596], ["O", 0.1568, 0.5053, 0.5641], ["Si", 0.6429, 0.2316, 0.8498], ["Si", 0.7888, 0.6313, 0.3093], ["O", 0.1482, 0.7703, 0.5972], ["O", 0.0083, 0.899, 0.434], ["O", 0.8432, 0.8852, 0.598], ["O", 0.0081, 0.9212, 0.7907], ["Si", 0.8562, 0.2517, 0.9807], ["O", 0.8859, 0.9198, 0.9967], ["Si", 0.5269, 0.6307, 0.2772], ["Si", 0.0885, 0.9499, 0.3268], ["Zr", 0.1422, 0.2485, 0.292], ["Si", 0.3283, 0.0098, 0.2403], ["O", 0.3776, 0.3138, 0.8316], ["O", 0.4653, 0.5668, 0.3847], ["O", 0.2132, 0.2548, 0.4621], ["O", 0.1863, 0.6553, 0.2201], ["Si", 0.1628, 0.5223, 0.1775], ["O", 0.9424, 0.5474, 0.8779], ["O", 0.8344, 0.3861, 0.0256], ["Zr", 0.0498, 0.9334, 0.6217], ["Zr", 0.3209, 0.8455, 0.598], ["O", 0.6322, 0.9436, 0.6748]]}, "run_times": ["r²SCAN and HSE06 on the channel's crystal in our DFT code (8 atoms): 26 s on 16 vCPUs (Intel Xeon).", "melt, quench and vibrations of the glass with PET-MAD, 6 runs (105 atoms): 914 to 1,838 s each on 4 vCPUs (AMD EPYC, Intel Xeon).", "r²SCAN relaxation of the glass in our DFT code, 6 runs (105 atoms): 167 to 313 s each on 16 vCPUs (AMD EPYC).", "levels of the glass in our DFT code, once with HSE06 and twice with dielectric-dependent PBE0, 6 runs (105 atoms): 193 to 270 s each on 16 vCPUs (AMD EPYC).", "melt and quench of the insulator on the channel with PET-MAD, 10 runs (224 atoms): 1,053 to 1,274 s each on 16 vCPUs (AMD EPYC).", "r²SCAN relaxation of the stack in our DFT code, 10 runs (224 atoms): 107 to 397 s each on 16 vCPUs (AMD EPYC, Intel Xeon)."]}